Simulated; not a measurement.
{"formula": "RbTlGeO3", "space_group": "P-1", "property": "relaxed structure and formation energy", "method": {"name": "r²SCAN", "program": "our DFT code", "known_error": "On oxides and halides in our tests, it missed measured formation enthalpies by 0.07 eV per atom and volumes by 1% on average. Its competing phases and elements may have used any of our builds. Put on one zero, their energies agreed within 0.13 meV per atom in nine of ten, but about one magnetic run in fifty ended in another state."}, "notes": ["The values with spin–orbit coupling rest on a further run, with no atom moved. All the others leave it out. In our tests on six compounds, our DFT code and VASP differed by 0.01 eV per atom on average in the coupling's effect on the formation energy.", "The hull is built from a list of measured and predicted phases of these elements, in the same method. Most of those were relaxed by a learned potential and then loosely by DFT, which in a few left the potential's cell as it was.", "Without spin–orbit coupling, which lowers free atoms of Tl, Pb, Bi and Po, the cohesive energy is too high.", "A label such as O1 counts that element's sites, in the structure's order.", "The formation energy is relative to bcc Rb, hcp Tl, diamond Ge and O₂ molecules.", "Our list of phases has no other structure of this formula, so none was compared.", "The gap in r²SCAN is typically 20 to 30% too narrow, by our tests."], "caution": "Some of these results are doubtful; see the notes after them.", "values": {"formation_energy_eV_per_atom": -1.592, "energy_above_hull_meV_per_atom": 27, "cohesive_energy_eV_per_atom": 4.13, "band_gap_eV": 3.18, "gap_is_direct": false, "least_direct_gap_eV": 3.52, "density_g_per_cm3": 5.55, "volume_Å3_per_atom": 20.46, "magnetic_order": "none", "formation_energy_with_spin_orbit_eV_per_atom": -1.569, "band_gap_with_spin_orbit_eV": 3.09, "least_direct_gap_with_spin_orbit_eV": 3.43, "dimensions_of_bonding": 3, "is_polar": false, "nearest_neighbours_Å": {"Ge–O": 1.72, "Tl–O": 2.46, "Rb–O": 2.86}, "neighbours": {"Rb": "5 O at 2.86 to 3.13 Å", "Tl": "3 O (1 at 2.46 and 2 at 2.48 Å) [TlO₃ trigonal pyramid]", "Ge": "4 O at 1.72 to 1.84 Å [GeO₄ tetrahedron, angles 87 to 117°]", "O1": "2 Ge at 1.83 and 1.84 Å (93° apart) and 2 Rb at 2.89 and 3.13 Å", "O2": "1 Ge at 1.74 Å, 2 Tl at 2.46 and 2.48 Å and 1 Rb at 2.92 Å", "O3": "1 Ge at 1.72 Å, 1 Tl at 2.48 Å (Ge–O–Tl 110°) and 2 Rb at 2.86 and 2.89 Å"}, "shortest_distances_of_other_pairs_Å": {"Ge–Ge": 2.66, "Tl–Ge": 3.46, "Rb–Rb": 3.6, "Rb–Ge": 3.61, "Rb–Tl": 3.66, "Tl–Tl": 3.72}, "lowest_mixture_of_other_formulas": [{"formula": "Tl6Ge2O7", "space_group": "P-3", "share_of_atoms": 0.417, "formation_energy_eV_per_atom": -1.225, "structure_is_by_analogy": true}, {"formula": "Rb2GeO3", "space_group": "P2_1/c", "share_of_atoms": 0.333, "formation_energy_eV_per_atom": -1.893, "structure_is_from": "the Materials Project"}, {"formula": "Rb2Ge2O5", "space_group": "C2/c", "share_of_atoms": 0.25, "formation_energy_eV_per_atom": -1.907, "structure_is_from": "OQMD"}], "energy_above_that_mixture_meV_per_atom": 27}, "structure": {"cell": {"a": 6.249, "b": 6.696, "c": 7.623, "alpha": 58.93, "beta": 86.06, "gamma": 66.01}, "sites": [["Rb", "2i", 0.2704, 0.2295, 0.2714], ["Tl", "2i", 0.3767, 0.4003, 0.7451], ["Ge", "2i", 0.01, 0.1069, 0.7981], ["O", "2i", 0.0474, 0.7877, 1.016], ["O", "2i", 0.2495, 0.7549, 0.3729], ["O", "2i", 0.2559, 0.1254, 0.6889]], "relaxed_in": "r²SCAN", "before_relaxation": {"source": "a calculated one from the Open Quantum Materials Database", "space_group": "P-1", "cell": {"a": 6.228, "b": 6.238, "c": 7.27, "alpha": 65.16, "beta": 86.22, "gamma": 65.29}, "sites": [["Rb", "2i", 0.2097, 0.2412, 0.3205], ["Tl", "2i", 0.4414, 0.3786, 0.7831], ["Ge", "2i", 0.0565, 0.0809, 0.8103], ["O", "2i", 0.0331, 0.7815, 0.9986], ["O", "2i", 0.1704, 0.7443, 0.3945], ["O", "2i", 0.3444, 0.0324, 0.7596]]}}, "notes_on_the_results": {"notes": ["DFT reaches this structure both by itself and after a learned potential has taken the relaxation's first steps. No distortion of lower symmetry was looked for, except any that an order of spins or orbitals brings, so the crystal may be unstable against one.", "The crystal's relaxation moved far from the starting structure.", "Through its 3 O, Tl shares an edge with 1 Tl, and corners with 3 Ge. Through its 4 O, Ge shares an edge with 1 Ge, and corners with 3 Tl. That count leaves out Rb.", "No moments survive from a start with parallel spins.", "The band gap is indirect, from a point near k = (0.52, 0.48, 0.29) to the zone-boundary point k = (0, 0.5, 0). The least direct gap lies at the zone-boundary point k = (0, 0.5, 0). Here k is in the reciprocal axes of the conventional cell."]}, "run_times": {"relaxation_and_ground_state": ["The learned potential PET-MAD, first guess at the structure, which DFT may not use (12 atoms): 23 s on 4 vCPUs (AMD EPYC).", "Our DFT code, r²SCAN single point, 3 runs (12 atoms): from 16 s (36 k-points) to 32 s (48 k-points, spin-polarised) on 4 vCPUs (Intel Xeon), summing to 76 s.", "Our DFT code, r²SCAN single point (12 atoms, 180 k-points): 14 s on 16 vCPUs (Intel Xeon).", "Our DFT code, r²SCAN relaxation, 3 runs (12 atoms): from 5 s (48 k-points, 6 steps) to 8 s (36 k-points, 9 steps) on 16 vCPUs, summing to 20 s.", "Our DFT code, r²SCAN single point with band energies (12 atoms, 48 k-points, bands at 161 k-points): 6 s on 16 vCPUs (AMD EPYC).", "Our DFT code, r²SCAN single point with band energies, 2 runs (12 atoms, 48 k-points): 28 s (bands at 30 k-points) and 30 s (bands at 37 k-points) on 4 vCPUs (Intel Xeon).", "Our DFT code, r²SCAN+SOC single point with band energies (12 atoms, 36 k-points, bands at 14 k-points): 7 s on 16 vCPUs (AMD EPYC).", "Together these used 23 vCPU-minutes."]}}